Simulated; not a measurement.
{"formula": "Ho2CuGe4O12", "space_group": "P-1", "property": "infrared spectrum", "method": {"name": "r²SCAN, from the harmonic vibrations at Γ and the Born charges, with those charges from Berry phases, and with the electronic permittivity in HSE06", "program": "our DFT code", "known_error": "In our tests of r²SCAN on 200 measured infrared and Raman lines of 41 crystals, half of the frequencies were within 1.6% and nine in ten within 7%, soft ones worst, but no intensity was compared with a measurement; none of those tests used our PAW files with 4f in the core or was on a magnet."}, "notes": ["In our tests HSE06's electronic permittivity was 5% below the measured one in MnO, and 7 to 25% below PBEsol+U's in four oxides.", "By symmetry, the optical modes are 27Ag, seen in Raman spectra alone; and 27Au, seen in infrared spectra alone.", "Only a few kinds of bond are examined in naming a mode's motion, so it may also stretch others.", "The lines are at their harmonic, transverse frequencies. Stability away from Γ wasn't calculated. Intensities are areas, averaged over directions and for a mole of the formula as it's written. A relative one has the largest as 100, and is null where symmetry forbids the line. Only the main shares of the kinetic energy are given.", "The remaining notes are on the crystal's structure and ground state.", "Ho is calculated as trivalent, with its 4f electrons held in the core, so their moment and levels are left out. Its PAW file is pslibrary's, regenerated with an added f projector that was set by agreement with VASP.", "r²SCAN can choose the wrong magnetic order, or give one to a crystal that really has none."], "caution": "Some of these results are doubtful; see the notes after them.", "structure": {"cell": {"a": 4.922, "b": 7.168, "c": 7.874, "alpha": 66.52, "beta": 87.27, "gamma": 77.44}, "sites": [["Ho", "2i", 0.0471, 0.7687, 0.453], ["Cu", "1a", 0, 0, 0], ["Ge", "2i", 0.42, 0.3823, 0.7941], ["Ge", "2i", 0.4611, 0.1654, 0.2238], ["O", "2i", 0.2174, 0.4229, 0.6042], ["O", "2i", 0.2268, 0.065, 0.3895], ["O", "2i", 0.2479, 0.0093, 0.7969], ["O", "2i", 0.2525, 0.7735, 0.1931], ["O", "2i", 0.2669, 0.3038, 0.0103], ["O", "2i", 0.4111, 0.6565, 0.7129]], "relaxed_in": "r²SCAN", "starting_structure": "a measured one from the Crystallography Open Database"}, "values": {"infrared_active_lines": 27, "strongest_line_cm-1": 760, "its_intensity_km_per_mol": 2063, "total_intensity_km_per_mol": 12035, "highest_polar_longitudinal_frequency_cm-1": 908, "lines": [{"frequency_cm-1": 77, "symmetry": "Ag", "relative_intensity": null, "raman_active": true, "kinetic_energy": "Ho 46%, Ge 33%, O 21%"}, {"frequency_cm-1": 89, "symmetry": "Au", "relative_intensity": 0, "raman_active": false, "kinetic_energy": "Cu 62%, O 29%"}, {"frequency_cm-1": 107, "symmetry": "Ag", "relative_intensity": null, "raman_active": true, "kinetic_energy": "O 52%, Ho 25%, Ge 23%", "motion": "bends Ge₄O₁₂ groups"}, {"frequency_cm-1": 114, "symmetry": "Ag", "relative_intensity": null, "raman_active": true, "kinetic_energy": "Ho 51%, O 41%"}, {"frequency_cm-1": 125, "symmetry": "Ag", "relative_intensity": null, "raman_active": true, "kinetic_energy": "O 51%, Ho 25%, Ge 24%", "motion": "bends Ge₄O₁₂ groups"}, {"frequency_cm-1": 129, "symmetry": "Au", "relative_intensity": 2, "raman_active": false, "kinetic_energy": "Ho 44%, Ge 28%, O 25%"}, {"frequency_cm-1": 130, "symmetry": "Ag", "relative_intensity": null, "raman_active": true, "kinetic_energy": "Ge 42%, Ho 35%, O 23%"}, {"frequency_cm-1": 138, "symmetry": "Au", "relative_intensity": 1, "raman_active": false, "kinetic_energy": "O 47%, Ge 24%, Cu 19%", "motion": "bends Ge₄O₁₂ groups"}, {"frequency_cm-1": 148, "symmetry": "Au", "relative_intensity": 3, "raman_active": false, "kinetic_energy": "Ho 51%, Cu 20%"}, {"frequency_cm-1": 151, "symmetry": "Ag", "relative_intensity": null, "raman_active": true, "kinetic_energy": "Ge 56%, O 25%, Ho 20%"}, {"frequency_cm-1": 167, "symmetry": "Ag", "relative_intensity": null, "raman_active": true, "kinetic_energy": "Ho 39%, O 31%, Ge 30%"}, {"frequency_cm-1": 184, "symmetry": "Au", "relative_intensity": 14, "raman_active": false, "kinetic_energy": "O 54%, Cu 17%, Ho 15%"}, {"frequency_cm-1": 196, "symmetry": "Ag", "relative_intensity": null, "raman_active": true, "kinetic_energy": "O 47%, Ge 36%, Ho 16%"}, {"frequency_cm-1": 198, "symmetry": "Au", "relative_intensity": 5, "raman_active": false, "kinetic_energy": "O 31%, Ho 29%, Ge 20%"}, {"frequency_cm-1": 214, "symmetry": "Au", "relative_intensity": 4, "raman_active": false, "kinetic_energy": "O 59%, Ge 29%", "motion": "bends Ge₄O₁₂ groups"}, {"frequency_cm-1": 220, "symmetry": "Ag", "relative_intensity": null, "raman_active": true, "kinetic_energy": "O 64%, Ho 19%, Ge 17%", "motion": "bends Ge₄O₁₂ groups"}, {"frequency_cm-1": 227, "symmetry": "Au", "relative_intensity": 14, "raman_active": false, "kinetic_energy": "O 51%, Cu 33%, Ge 15%", "motion": "bends Ge₄O₁₂ groups"}, {"frequency_cm-1": 230, "symmetry": "Au", "relative_intensity": 16, "raman_active": false, "kinetic_energy": "O 71%, Ge 25%", "motion": "bends Ge₄O₁₂ groups"}, {"frequency_cm-1": 237, "symmetry": "Ag", "relative_intensity": null, "raman_active": true, "kinetic_energy": "O 68%, Ge 27%", "motion": "bends Ge₄O₁₂ groups"}, {"frequency_cm-1": 247, "symmetry": "Au", "relative_intensity": 7, "raman_active": false, "kinetic_energy": "O 55%, Ge 24%", "motion": "bends Ge₄O₁₂ groups"}, {"frequency_cm-1": 260, "symmetry": "Au", "relative_intensity": 16, "raman_active": false, "kinetic_energy": "O 72%, Ge 18%", "motion": "bends Ge₄O₁₂ groups"}, {"frequency_cm-1": 266, "symmetry": "Ag", "relative_intensity": null, "raman_active": true, "kinetic_energy": "O 61%, Ge 34%", "motion": "bends Ge₄O₁₂ groups"}, {"frequency_cm-1": 272, "symmetry": "Ag", "relative_intensity": null, "raman_active": true, "kinetic_energy": "Ge 58%, O 38%", "motion": "bends Ge₄O₁₂ groups"}, {"frequency_cm-1": 273, "symmetry": "Au", "relative_intensity": 3, "raman_active": false, "kinetic_energy": "Ge 50%, O 35%", "motion": "bends Ge₄O₁₂ groups"}, {"frequency_cm-1": 285, "symmetry": "Au", "relative_intensity": 8, "raman_active": false, "kinetic_energy": "O 53%, Ge 32%", "motion": "bends Ge₄O₁₂ groups"}, {"frequency_cm-1": 300, "symmetry": "Ag", "relative_intensity": null, "raman_active": true, "kinetic_energy": "O 64%, Ge 35%", "motion": "bends Ge₄O₁₂ groups"}, {"frequency_cm-1": 309, "symmetry": "Ag", "relative_intensity": null, "raman_active": true, "kinetic_energy": "O 84%", "motion": "bends Ge₄O₁₂ groups"}, {"frequency_cm-1": 314, "symmetry": "Au", "relative_intensity": 7, "raman_active": false, "kinetic_energy": "O 55%, Ge 27%", "motion": "bends Ge₄O₁₂ groups"}, {"frequency_cm-1": 329, "symmetry": "Au", "relative_intensity": 4, "raman_active": false, "kinetic_energy": "O 50%, Ge 37%", "motion": "bends Ge₄O₁₂ groups"}, {"frequency_cm-1": 360, "symmetry": "Ag", "relative_intensity": null, "raman_active": true, "kinetic_energy": "O 70%, Ge 28%", "motion": "bends Ge₄O₁₂ groups"}, {"frequency_cm-1": 391, "symmetry": "Au", "relative_intensity": 17, "raman_active": false, "kinetic_energy": "O 86%", "motion": "bends Ge₄O₁₂ groups"}, {"frequency_cm-1": 399, "symmetry": "Ag", "relative_intensity": null, "raman_active": true, "kinetic_energy": "O 91%", "motion": "bends Ge₄O₁₂ groups"}, {"frequency_cm-1": 407, "symmetry": "Ag", "relative_intensity": null, "raman_active": true, "kinetic_energy": "O 82%, Ge 17%", "motion": "bends Ge₄O₁₂ groups"}, {"frequency_cm-1": 418, "symmetry": "Au", "relative_intensity": 56, "raman_active": false, "kinetic_energy": "O 81%, Ge 15%", "motion": "bends Ge₄O₁₂ groups"}, {"frequency_cm-1": 432, "symmetry": "Ag", "relative_intensity": null, "raman_active": true, "kinetic_energy": "O 94%", "motion": "bends Ge₄O₁₂ groups"}, {"frequency_cm-1": 451, "symmetry": "Au", "relative_intensity": 72, "raman_active": false, "kinetic_energy": "O 78%"}, {"frequency_cm-1": 488, "symmetry": "Ag", "relative_intensity": null, "raman_active": true, "kinetic_energy": "O 91%", "motion": "bends Ge₄O₁₂ groups"}, {"frequency_cm-1": 490, "symmetry": "Au", "relative_intensity": 13, "raman_active": false, "kinetic_energy": "O 89%", "motion": "bends Ge₄O₁₂ groups"}, {"frequency_cm-1": 544, "symmetry": "Ag", "relative_intensity": null, "raman_active": true, "kinetic_energy": "O 94%", "motion": "bends Ge₄O₁₂ groups"}, {"frequency_cm-1": 545, "symmetry": "Au", "relative_intensity": 21, "raman_active": false, "kinetic_energy": "O 77%, Ge 23%", "motion": "stretches Ge–O"}, {"frequency_cm-1": 562, "symmetry": "Au", "relative_intensity": 5, "raman_active": false, "kinetic_energy": "O 89%", "motion": "bends Ge₄O₁₂ groups"}, {"frequency_cm-1": 562, "symmetry": "Ag", "relative_intensity": null, "raman_active": true, "kinetic_energy": "O 67%, Ge 33%", "motion": "stretches Ge–O"}, {"frequency_cm-1": 736, "symmetry": "Au", "relative_intensity": 77, "raman_active": false, "kinetic_energy": "O 86%", "motion": "stretches Ge–O"}, {"frequency_cm-1": 746, "symmetry": "Ag", "relative_intensity": null, "raman_active": true, "kinetic_energy": "O 89%", "motion": "stretches Ge–O"}, {"frequency_cm-1": 760, "symmetry": "Au", "relative_intensity": 100, "raman_active": false, "kinetic_energy": "O 86%", "motion": "stretches Ge–O"}, {"frequency_cm-1": 772, "symmetry": "Au", "relative_intensity": 81, "raman_active": false, "kinetic_energy": "O 86%", "motion": "stretches Ge–O"}, {"frequency_cm-1": 776, "symmetry": "Ag", "relative_intensity": null, "raman_active": true, "kinetic_energy": "O 85%", "motion": "stretches Ge–O antisymmetrically"}, {"frequency_cm-1": 794, "symmetry": "Ag", "relative_intensity": null, "raman_active": true, "kinetic_energy": "O 90%", "motion": "stretches Ge–O antisymmetrically"}, {"frequency_cm-1": 805, "symmetry": "Au", "relative_intensity": 2, "raman_active": false, "kinetic_energy": "O 88%", "motion": "stretches Ge–O"}, {"frequency_cm-1": 832, "symmetry": "Ag", "relative_intensity": null, "raman_active": true, "kinetic_energy": "O 88%", "motion": "stretches Ge–O"}, {"frequency_cm-1": 849, "symmetry": "Ag", "relative_intensity": null, "raman_active": true, "kinetic_energy": "O 90%", "motion": "stretches Ge–O"}, {"frequency_cm-1": 858, "symmetry": "Au", "relative_intensity": 22, "raman_active": false, "kinetic_energy": "O 94%", "motion": "stretches Ge–O"}, {"frequency_cm-1": 881, "symmetry": "Au", "relative_intensity": 15, "raman_active": false, "kinetic_energy": "O 95%", "motion": "stretches Ge–O"}, {"frequency_cm-1": 888, "symmetry": "Ag", "relative_intensity": null, "raman_active": true, "kinetic_energy": "O 97%", "motion": "stretches Ge–O"}]}, "ground_state": {"method": "r²SCAN", "program": "our DFT code", "energy_above_hull_meV_per_atom": 27, "magnetic_order_without_4f_moments": "ferromagnetic", "kind_of_order_is_decided_in_this_method": false}, "notes_on_the_results": {"notes": ["The second strongest line, at 772 cm⁻¹, is 81% as strong as the strongest, so a small error could make them change places.", "The Born charges, as means over directions and each element's atoms, are 3.85 for Ho, 1.92 for Cu, 3.45 for Ge and −1.95 for O. A line's dipole needn't follow from the mean Born charges, since their principal values run from 1.18 to 2.39 for Cu and from −3.11 to −1.09 for O.", "The remaining notes are on the crystal's structure and ground state.", "The magnetic order is undecided, since the lowest states are too close to rank with confidence.", "The gap depends on the order: in r²SCAN and on the same k-points, another state, with opposed spins and no net moment, has a gap that is 0.08 eV wider.", "Without a U, the gap in r²SCAN of a compound with moments on an open d shell can be several times too narrow."]}, "run_times": {"this_property": ["Our DFT code, r²SCAN finite-difference Γ-point phonons with their ground state (19 atoms, 72 k-points, spin-polarised): 14 min on 16 vCPUs (AMD EPYC).", "Our DFT code, r²SCAN single point with Berry-phase polarisation, 58 runs (19 atoms, 96 k-points, spin-polarised): 14 to 77 s each on 16 vCPUs, summing to 31 min.", "Our DFT code, HSE06 single point (19 atoms, 24 k-points, spin-polarised): 2.4 min on 16 vCPUs (AMD EPYC).", "Our DFT code, HSE06 DFPT permittivity and Born charges with their ground state (19 atoms, 24 k-points, spin-polarised): 11 min on 32 vCPUs (Intel Xeon).", "Together these used 18 vCPU-hours."]}}